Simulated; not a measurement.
{"formula": "Cd2TeS", "space_group": "P-4m2", "property": "infrared spectrum", "method": {"name": "r²SCAN+rVV10, from the harmonic vibrations at Γ and the Born charges, with the response to a field in r²SCAN", "program": "dft", "known_error": "In our tests of r²SCAN on 200 measured infrared and Raman lines of 41 crystals, half of the frequencies were within 1.6% and nine in ten within 7%, soft ones worst, but no intensity was compared with a measurement."}, "notes": ["By symmetry, the optical modes are A1, seen in Raman spectra alone; and 2B2 + 3E, seen in both Raman and infrared spectra.", "Only a few kinds of bond are examined in naming a mode's motion, so it may also stretch others.", "The lines are at their harmonic, transverse frequencies. Stability away from Γ wasn't calculated. Intensities are areas, averaged over directions and for a mole of the formula as it's written. A relative one has the largest as 100, and is null where symmetry forbids the line. Brackets give the direction of the field that is absorbed. Only the main shares of the kinetic energy are given.", "The values leave out spin–orbit coupling.", "The remaining notes are on the crystal's structure and ground state.", "Without spin–orbit coupling, a narrow gap in r²SCAN+rVV10 of a compound of Sb, Te, Hg or Tl can be too wide as well as too narrow.", "With spin–orbit coupling a gap in r²SCAN+rVV10 is usually too narrow, so it needn't be nearer the real one than the gap without."], "caution": "The crystal's structure or ground state is in some doubt; see the notes after the results.", "values": {"infrared_active_lines": 5, "strongest_line_cm-1": 239, "its_intensity_km_per_mol": 460, "total_intensity_km_per_mol": 935, "highest_polar_longitudinal_frequency_cm-1": 272, "lines": [{"frequency_cm-1": 41, "symmetry": "E (⊥ c)", "relative_intensity": 0, "raman_active": true, "kinetic_energy": "Cd 77%, Te 15%"}, {"frequency_cm-1": 136, "symmetry": "A1", "relative_intensity": null, "raman_active": true, "kinetic_energy": "Cd 100%"}, {"frequency_cm-1": 148, "symmetry": "B2 (∥ c)", "relative_intensity": 23, "raman_active": true, "kinetic_energy": "Te 64%, Cd 36%"}, {"frequency_cm-1": 150, "symmetry": "E (⊥ c)", "relative_intensity": 41, "raman_active": true, "kinetic_energy": "Te 50%, Cd 49%"}, {"frequency_cm-1": 234, "symmetry": "B2 (∥ c)", "relative_intensity": 39, "raman_active": true, "kinetic_energy": "S 92%", "motion": "stretches Cd–S"}, {"frequency_cm-1": 239, "symmetry": "E (⊥ c)", "relative_intensity": 100, "raman_active": true, "kinetic_energy": "S 83%, Cd 15%", "motion": "stretches Cd–S"}]}, "structure": {"cell": {"a": 4.388, "c": 6.136}, "sites": [["Cd", "2g", 0, 0.5, 0.2806], ["Te", "1a", 0, 0, 0], ["S", "1c", 0.5, 0.5, 0.5]], "relaxed_in": "r²SCAN+rVV10", "starting_structure": "a calculated one from the Open Quantum Materials Database"}, "ground_state": {"method": "r²SCAN+rVV10", "program": "dft", "energy_above_hull_meV_per_atom": 39, "magnetic_order": "none"}, "notes_on_the_results": {"notes": ["The Born charges, as means over directions and each element's atoms, are 2.23 for Cd, −1.93 for Te and −2.54 for S.", "The remaining notes are on the crystal's structure and ground state.", "Another structure of this formula, one from Alexandria in space group I-42d, lies 19 meV per atom below the crystal."]}, "run_times": {"this_property": ["r²SCAN+rVV10 finite-difference Γ-point phonons with their ground state (4 atoms, 245 k-points): 22 s on 16 vCPUs (AMD EPYC).", "r²SCAN DFPT permittivity and Born charges with their ground state (4 atoms, 245 k-points, 700-point k-mesh for the density and further k-points of its own for the field's response): 52 s on 4 vCPUs (AMD EPYC).", "Together these used 9.3 vCPU-minutes."]}}